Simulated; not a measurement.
{"film": "amorphous In–Ga–Zn oxide (In:Ga:Zn = 1:4:1)", "defect": "one added H", "method": "Plane-wave PAW DFT in VASP 6.6.1, with the potentials In_d, Ga_d_GW, Zn, O and H, at 450 eV, in a periodic amorphous cell of about 72 metal atoms, made self-consistent at the one k-point (¼, ¼, ¼). Each run begins with a rough one in PBEsol, which in a charged cell gives a BRMIX warning, as it starts from neutral atoms. Every run is a single point at a structure that r²SCAN relaxed in our DFT code, in a cell that a learned potential had quenched. A defect's structure is a minimum from a search about one site. It needn't be the lowest there, nor its charge the stable one. The cell has one defect for about 100 O, and a uniform background cancels any charge. Its O are matched to the perfect film's by the least movement, which also names any vacant site, and a distance from the defect is from the nearest of that site and its H. The O K edge is the absorption of X-rays by one O's 1s electron, in the dipole approximation, as the mean of three polarisations. The cell is made self-consistent, without spin, with a whole 1s electron or half of one taken from that O and from the cell, in the meta-GGA r²SCAN or LAK. With that density held, the empty levels are found at four special k-points. A line's energy is its level, plus the cost in total energy of the whole hole in the same functional, plus one constant for each method, which puts crystalline ZnO's highest peak at 537.6 eV, the median of seven published spectra, which span 1.1 eV. Lines are Gaussians, 1 eV wide at half height, and there are no vibrations or excitations of a second electron. Everything is for 528 to 548 eV. The edge is where the cross-section first reaches 0.25 Mb, the mean energy is weighted by it, and a peak is a maximum that stands out by 3% of the highest. An initial-state shift is the depth of r²SCAN's 1s level with no hole, less the mean in the perfect cell. For that, the levels of the half of the atoms that lie furthest from the defect are aligned with the perfect cell's. The O is the hydroxyl's, or at a vacancy the one within 4 Å whose level the vacancy changes most, up or down. It's compared with the O at the same site of the perfect film. A film's spectrum would be the mean over all its O. The initial-state shifts aren't corrected for the charged defect's periodic images or background. In, Ga and Zn count as bonded to O within 2.65, 2.35 and 2.5 Å, and to H within 2.45, 2.2 and 2.25, and H to O within 1.3.", "film's_making": "The film is modelled by 8 cubic, periodic and stoichiometric cells of 174 atoms, with no surface and no hydrogen of their own. A learned potential cooled each from a melt, at 10 K/ps from 1,900 to 700 K, at no pressure. r²SCAN relaxed the cells to zero pressure, though a cube keeps a shear stress of about 1 GPa, and aged them: it put a vacancy (neutral, and +2) or a proton at each O, or a hydride beside each metal atom, relaxed, undid that and relaxed again, and kept any form that was over 0.04 eV lower with no O–O or metal–metal bond. A wider search can still find lower ones. A sputtered or ALD film isn't made so, and its structure may differ.", "known_errors": "At three sites in r²SCAN with a whole hole, a 3×3×3 mesh in place of the four k-points changed the cross-section by 1% on average, and moved the edge and peaks by at most 0.1 eV, though a faint peak can come or go. No larger cell was tried, and no second code has repeated a spectrum.", "lab_check": "Six measured peaks of crystalline β-Ga₂O₃, In₂O₃ and Mg(OH)₂ were compared with our nearest ones. On the scale that we had fixed beforehand, from the highest peaks of ZnO and MgO, r²SCAN's with a whole hole were 1.0 eV off on average, or 30% of the peaks' spacing, which misses our bar of 15%. That matched different peaks of MgO, so after seeing the spectra we set the scale here on ZnO alone. On it the miss is 0.5 eV (15%) with a whole hole in either functional, which is no fresh test. Half a hole does as well on the oxides, but gives no separate first peak in the hydroxide. The heights weren't checked, and we found no measured spectrum of a film like these or of a defect.", "series": "O K edges: added H atoms in amorphous In–Ga–Zn oxide (In:Ga:Zn = 1:4:1)", "cell": {"name": "cell 1, site 95", "atoms_with_no_defect": "In12 Ga48 Zn12 O102", "side_Å": 12.91, "film's_density_g/cm³": 5.53}, "charge": "+1", "hydrogen_is": "a hydroxyl", "atoms_within_4_Å_of_the_defect_or_described_below,_by_their_numbers_in_this_cell,_xyz_in_Å": "H 174: 0.00 0.00 0.00; O 123: 0.21 -0.82 0.51; O 167: -0.23 1.42 -0.76; Ga 12: 1.94 -0.54 1.34; O 120: 1.77 1.38 1.12; Ga 14: -1.57 2.00 0.42; In 9: -1.32 -2.24 0.35; Ga 27: 1.37 2.37 -0.43; Ga 44: -0.54 1.04 -2.61; O 73: -2.79 0.62 0.46; O 95: 0.82 -0.15 -2.85; Ga 18: 2.37 -0.13 -1.79; O 119: -0.83 2.07 2.06; O 88: 2.88 -0.96 -0.24; O 155: -1.29 -2.47 -1.80; O 150: 2.49 1.76 -1.77; Zn 64: -3.35 0.33 -1.38; O 147: 1.75 -1.96 2.52; O 89: -2.16 0.30 -2.92; O 130: -1.35 -2.39 2.45; Ga 23: 0.93 2.27 2.76", "about_this_form": ["The film doesn't go back once this defect is undone, so its changes include a lasting rearrangement."], "O": "atom 123", "is": "a hydroxyl's O", "neighbours_(and_how_many_O_each_metal_has)": "Ga at 1.94 Å (5 O), In at 2.09 Å (5 O); H at 0.987 Å", "from_the_defect_Å": 0.99, "in_the_perfect_film": "Ga at 1.96 Å (5 O), Ga at 1.96 Å (5 O), In at 2.22 Å (5 O)", "moved_from_there_Å": 1.07, "initial-state_shift_in_r²SCAN_eV": 0.29, "of_which_the_change_from_the_perfect_film_eV": 0.37, "absorption_in_the_perfect_film": {"cross-section_in_Mb_at_every_0.5_eV_from_528_eV": {"r²SCAN, whole hole": "0.00 0.00 0.00 0.00 0.00 0.01 0.06 0.20 0.41 0.58 0.80 1.05 1.10 0.99 0.81 0.62 0.52 0.51 0.59 0.73 0.71 0.70 0.73 0.69 0.64 0.58 0.51 0.49 0.50 0.51 0.52 0.48 0.41 0.37 0.32 0.31 0.30 0.27 0.25 0.27 0.28", "r²SCAN, half a hole": "0.00 0.00 0.00 0.00 0.01 0.04 0.13 0.28 0.40 0.51 0.71 0.90 1.04 1.15 1.06 0.81 0.64 0.59 0.72 0.83 0.81 0.84 0.86 0.86 0.82 0.71 0.67 0.67 0.65 0.64 0.63 0.57 0.50 0.43 0.41 0.41 0.36 0.31 0.31 0.32 0.32", "LAK, whole hole": "0.00 0.00 0.00 0.00 0.00 0.02 0.09 0.24 0.42 0.56 0.78 0.98 1.03 0.98 0.82 0.62 0.52 0.50 0.58 0.70 0.69 0.68 0.70 0.64 0.60 0.55 0.50 0.49 0.49 0.50 0.52 0.47 0.40 0.36 0.32 0.31 0.29 0.27 0.25 0.26 0.28"}, "peaks_in_eV_(and_Mb)": {"r²SCAN, whole hole": "533.8 (1.10), 537.6 (0.74), 538.9 (0.74)", "r²SCAN, half a hole": "534.6 (1.16), 539.0 (0.86)", "LAK, whole hole": "533.9 (1.03), 537.6 (0.71), 538.8 (0.71)"}, "edge_eV": {"r²SCAN, whole hole": 531.62, "r²SCAN, half a hole": 531.41, "LAK, whole hole": 531.53}, "mean_energy_eV": {"r²SCAN, whole hole": 538.4, "r²SCAN, half a hole": 538.66, "LAK, whole hole": 538.37}}, "absorption_with_the_defect": {"cross-section_in_Mb_at_every_0.5_eV_from_528_eV": {"r²SCAN, whole hole": "0.00 0.00 0.00 0.00 0.00 0.00 0.00 0.00 0.02 0.09 0.23 0.41 0.52 0.59 0.53 0.45 0.48 0.63 0.79 0.80 0.93 1.21 1.26 1.10 0.94 0.85 0.97 1.11 1.03 0.83 0.69 0.56 0.45 0.39 0.35 0.29 0.25 0.25 0.25 0.28 0.31", "r²SCAN, half a hole": "0.00 0.00 0.00 0.00 0.00 0.00 0.00 0.01 0.04 0.11 0.24 0.39 0.54 0.54 0.46 0.42 0.44 0.53 0.60 0.60 0.64 0.68 0.84 0.98 0.94 0.92 1.08 1.32 1.45 1.53 1.45 1.08 0.75 0.58 0.47 0.37 0.34 0.33 0.33 0.35 0.38", "LAK, whole hole": "0.00 0.00 0.00 0.00 0.00 0.00 0.00 0.00 0.02 0.09 0.22 0.39 0.51 0.59 0.55 0.46 0.48 0.65 0.82 0.80 0.87 1.16 1.25 1.08 0.91 0.84 0.90 1.03 1.00 0.84 0.69 0.58 0.47 0.41 0.35 0.29 0.25 0.25 0.26 0.27 0.30"}, "peaks_in_eV_(and_Mb)": {"r²SCAN, whole hole": "534.5 (0.59), 538.8 (1.27), 541.5 (1.11)", "r²SCAN, half a hole": "534.2 (0.56), 539.6 (0.98), 542.6 (1.54)", "LAK, whole hole": "534.6 (0.59), 537.1 (0.83), 538.8 (1.26), 541.6 (1.04)"}, "edge_eV": {"r²SCAN, whole hole": 533.05, "r²SCAN, half a hole": 533.05, "LAK, whole hole": 533.09}, "mean_energy_eV": {"r²SCAN, whole hole": 539.81, "r²SCAN, half a hole": 540.59, "LAK, whole hole": 539.81}}, "change_from_the_perfect_film_eV": {"edge": {"r²SCAN, whole hole": 1.43, "r²SCAN, half a hole": 1.64, "LAK, whole hole": 1.56}, "mean energy": {"r²SCAN, whole hole": 1.41, "r²SCAN, half a hole": 1.93, "LAK, whole hole": 1.44}}, "run_times": ["r²SCAN ground state, with core levels and field gradients, in VASP, 2 runs (174 to 175 atoms): 453 to 701 s each on 16 vCPUs (AMD EPYC, Intel Xeon).", "r²SCAN single point with a core hole, and its absorption at that density, in VASP, 2 runs (174 to 175 atoms): 1,795 to 1,823 s each on 16 vCPUs (AMD EPYC, Intel Xeon).", "r²SCAN single point with half a core hole, and its absorption at that density, in VASP, 2 runs (174 to 175 atoms): 1,798 to 3,525 s each on 16 vCPUs (AMD EPYC).", "LAK single point with a core hole, and its absorption at that density, in VASP, 2 runs (174 to 175 atoms): 2,674 to 4,306 s each on 16 vCPUs (AMD EPYC, Intel Xeon).", "LAK ground state, with core levels and field gradients, in VASP, 2 runs (174 to 175 atoms): 513 to 515 s each on 16 vCPUs (AMD EPYC)."]}